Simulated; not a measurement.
{"material": "amorphous Ba₀.₉Hf₀.₁O₁.₁ on Ge", "family": "amorphous insulators on silicon, germanium and other cubic channels", "design": {"channel": "Ge", "host": "Ba", "guest": "Hf", "share": 0.1, "nitrogen": 0}, "what": "one periodic stack of amorphous Ba₀.₉Hf₀.₁O₁.₁ and Ge(001), with two interfaces", "formula": "Ba47Hf5Ge88O73", "method": "A stack is periodic, with two abrupt interfaces on Ge(001), and has no native oxide, interlayer, hydrogen or fixed charge. The insulator has just enough extra anions to take the electrons of the faces' cut bonds. The insulator was melted and quenched between the faces by the learned potential PET-MAD, with every mass set to 25 u, under restraints that keep the channel whole, its back bonds free of anions, the anions apart and the film unpolarised. Then r²SCAN relaxed it for up to about eight steps at one k-point, with the channel's inner planes held, and lined up the two sides by the potentials at their atoms. The insulator's edges are medians over 6 cells of the glass alone, which PET-MAD quenched and r²SCAN relaxed. They are from PBE0 with 1/ε∞ of exact exchange, in one snapshot of PET-MAD's zero-point and 300 K vibrations. The channel's edges are HSE06's at r²SCAN's lattice, with the valence edge raised as spin–orbit coupling raises r²SCAN's. The code is our DFT code, but for the channel's lattice and spin–orbit shift and the glass's ε∞, which are VASP's.", "check_against_measurements": {"summary": "This method failed its check, against internal photoemission from one group on 12 channels and photoemission from seven groups on silicon. Between channels, a change in the insulator's conduction edge over the channel's valence edge was 0.68 eV off (root mean square), where 0.5 was allowed and predicting no change gives 0.70. A change of insulator was 0.69 eV off for electrons, against 0.64, and 0.87 for holes, against 0.92. Without silica, both were about twice as far off as predicting no change. Against internal photoemission, the conduction edges of insulators other than silica lay 0.5 eV too low on silicon, on average, and 0.5 eV too high on germanium. Barriers for holes were 0.7 eV too high on average, and Al₂O₃'s and HfO₂'s on silicon 0.9 to 2.3 eV too high. Nine of the alloy channels weren't compared, SiGe among them. The channel's gap, which the barrier for electrons subtracts, is unchecked, as are the density, the permittivity and the bonds.", "properties": {}}, "caveats": ["The potential feels no long-range field, and it sets where the ions near the interface end up, and so the interface's dipole. Melting eight pairs again in r²SCAN moved their mean barriers by up to 0.7 eV, and the standard errors leave that out.", "A stack has a gap if r²SCAN gives it over 0.3 eV at its one k-point. The others are averaged in, and the mean is unsound if they are the majority.", "By our own rule, a cell is partly crystallised if its cations' strongest Bragg peak is over half a perfect crystal's. Glassy ones have 0.15 to 0.4 of it, and some lie between.", "The hybrid's gaps of these glasses can miss those of real films by about 2 eV either way. Silica's is 9.9 eV against a measured 8.9 (Afanas'ev and Stesmans, 2000)."], "this_stack": {"electron_barrier_ev": 2.023, "hole_barrier_ev": 1.462, "r2scan_gap_at_one_k_point_ev": 0.911}, "mean_of_all_stacks": {"electron_barrier_ev": 1.924, "hole_barrier_ev": 1.56, "percent_with_a_gap": 90.0}, "partly_crystallised": false, "strongest_bragg_peak_of_the_cations": 0.271, "mean_atom_of_the_channel_faces": {"bonds_to_insulator_anions": 2.0, "bonds_to_insulator_cations": 0.0, "bonds_along_the_face": 0.0, "share_with_under_four_bonds": 0.0}, "largest_force_left_ev_angstrom": 0.053, "quench_ps": 13.8, "structure_from_learned_potential": {"lattice_angstrom": [[11.361, 0.0, 0.0], [0.0, 11.361, 0.0], [0.0, 0.0, 38.219]], "sites_fractional": [["Ge", 0.0146, 0.0238, 0.3736], ["Ge", 0.2287, 0.2361, 0.3765], ["Ge", 0.982, 0.4863, 0.3733], ["Ge", 0.2628, 0.7717, 0.3693], ["Ge", 0.4799, 0.9876, 0.3715], ["Ge", 0.7649, 0.2637, 0.3727], ["Ge", 0.518, 0.5156, 0.3716], ["Ge", 0.7312, 0.7315, 0.3723], ["Ge", 0.1244, 0.3751, 0.3369], ["Ge", 0.3672, 0.129, 0.3366], ["Ge", 0.1215, 0.8838, 0.3349], ["Ge", 0.3735, 0.6238, 0.3351], ["Ge", 0.6249, 0.3733, 0.3355], ["Ge", 0.8756, 0.1273, 0.3351], ["Ge", 0.625, 0.8774, 0.3359], ["Ge", 0.8741, 0.6259, 0.3356], ["Ge", 0.0012, 0.2517, 0.298], ["Ge", 0.2499, 0.0028, 0.2975], ["Ge", 0.9996, 0.7516, 0.2986], ["Ge", 0.2483, 0.4984, 0.2986], ["Ge", 0.4973, 0.2491, 0.2989], ["Ge", 0.7507, 0.0005, 0.2986], ["Ge", 0.5004, 0.7506, 0.2982], ["Ge", 0.7503, 0.4993, 0.2979], ["Ge", 0.125, 0.125, 0.2601], ["Ge", 0.375, 0.375, 0.2601], ["Ge", 0.125, 0.625, 0.2601], ["Ge", 0.375, 0.875, 0.2601], ["Ge", 0.625, 0.125, 0.2601], ["Ge", 0.875, 0.375, 0.2601], ["Ge", 0.625, 0.625, 0.2601], ["Ge", 0.875, 0.875, 0.2601], ["Ge", 0.0, 0.0, 0.2229], ["Ge", 0.25, 0.25, 0.2229], ["Ge", 0.0, 0.5, 0.2229], ["Ge", 0.25, 0.75, 0.2229], ["Ge", 0.5, 0.0, 0.2229], ["Ge", 0.75, 0.25, 0.2229], ["Ge", 0.5, 0.5, 0.2229], ["Ge", 0.75, 0.75, 0.2229], ["Ge", 0.125, 0.375, 0.1858], ["Ge", 0.375, 0.125, 0.1858], ["Ge", 0.125, 0.875, 0.1858], ["Ge", 0.375, 0.625, 0.1858], ["Ge", 0.625, 0.375, 0.1858], ["Ge", 0.875, 0.125, 0.1858], ["Ge", 0.625, 0.875, 0.1858], ["Ge", 0.875, 0.625, 0.1858], ["Ge", 0.0, 0.25, 0.1486], ["Ge", 0.25, 0.0, 0.1486], ["Ge", 0.0, 0.75, 0.1486], ["Ge", 0.25, 0.5, 0.1486], ["Ge", 0.5, 0.25, 0.1486], ["Ge", 0.75, 0.0, 0.1486], ["Ge", 0.5, 0.75, 0.1486], ["Ge", 0.75, 0.5, 0.1486], ["Ge", 0.125, 0.125, 0.1115], ["Ge", 0.375, 0.375, 0.1115], ["Ge", 0.125, 0.625, 0.1115], ["Ge", 0.375, 0.875, 0.1115], ["Ge", 0.625, 0.125, 0.1115], ["Ge", 0.875, 0.375, 0.1115], ["Ge", 0.625, 0.625, 0.1115], ["Ge", 0.875, 0.875, 0.1115], ["Ge", 0.0015, 0.9972, 0.0734], ["Ge", 0.2473, 0.2546, 0.0725], ["Ge", 0.0018, 0.497, 0.0726], ["Ge", 0.2508, 0.7524, 0.073], ["Ge", 0.4965, 0.0008, 0.0744], ["Ge", 0.7553, 0.2476, 0.0731], ["Ge", 0.5001, 0.4997, 0.0734], ["Ge", 0.7513, 0.7513, 0.0744], ["Ge", 0.1229, 0.3736, 0.0318], ["Ge", 0.3764, 0.1297, 0.0368], ["Ge", 0.1252, 0.876, 0.0346], ["Ge", 0.3775, 0.6283, 0.0361], ["Ge", 0.6302, 0.3757, 0.0371], ["Ge", 0.8796, 0.1187, 0.0352], ["Ge", 0.6201, 0.8731, 0.0387], ["Ge", 0.8799, 0.6301, 0.0373], ["Ge", 0.0117, 0.2242, 0.9942], ["Ge", 0.2386, 0.0201, 0.9992], ["Ge", 0.0156, 0.736, 0.9972], ["Ge", 0.2418, 0.5221, 0.9979], ["Ge", 0.5203, 0.2381, 0.0005], ["Ge", 0.7302, 0.007, 0.0019], ["Ge", 0.5192, 0.7365, 0.9987], ["Ge", 0.7406, 0.5191, 0.0018], ["O", 0.175, 0.2948, 0.9114], ["O", 0.8703, 0.3781, 0.3849], ["O", 0.3453, 0.6098, 0.8781], ["O", 0.8165, 0.2733, 0.8204], ["O", 0.7812, 0.7659, 0.4145], ["Ba", 0.5837, 0.0703, 0.6256], ["O", 0.6309, 0.6724, 0.7205], ["O", 0.1318, 0.6337, 0.9846], ["O", 0.5489, 0.2328, 0.503], ["Ba", 0.0987, 0.3666, 0.6855], ["Ba", 0.7532, 0.7127, 0.9354], ["Ba", 0.5885, 0.6354, 0.4586], ["O", 0.2165, 0.6612, 0.81], ["O", 0.7691, 0.6981, 0.6023], ["Ba", 0.6035, 0.8446, 0.8491], ["O", 0.7953, 0.8125, 0.88], ["Ba", 0.3102, 0.8611, 0.7853], ["Ba", 0.6635, 0.4497, 0.6302], ["Ba", 0.0975, 0.4583, 0.8204], ["Ba", 0.2596, 0.7355, 0.5337], ["O", 0.6494, 0.9724, 0.5675], ["Ba", 0.9772, 0.2305, 0.8714], ["O", 0.9677, 0.7706, 0.9552], ["O", 0.4917, 0.2754, 0.9572], ["O", 0.5821, 0.8522, 0.4794], ["O", 0.9681, 0.7026, 0.7072], ["O", 0.6285, 0.3345, 0.8718], ["Ba", 0.2345, 0.6128, 0.6247], ["O", 0.4904, 0.7893, 0.9562], ["Ba", 0.9387, 0.2518, 0.6129], ["O", 0.6475, 0.49, 0.7739], ["O", 0.2538, 0.536, 0.6841], ["O", 0.3631, 0.8415, 0.5781], ["O", 0.0691, 0.8121, 0.629], ["O", 0.8593, 0.9513, 0.4993], ["Ba", 0.2656, 0.5212, 0.4339], ["O", 0.2742, 0.2894, 0.4171], ["Ba", 0.9355, 0.6273, 0.6427], ["O", 0.3656, 0.6398, 0.4809], ["O", 0.3899, 0.1398, 0.5927], ["Ba", 0.5093, 0.2492, 0.4385], ["O", 0.0215, 0.0725, 0.5789], ["Ba", 0.5352, 0.4294, 0.5401], ["O", 0.3669, 0.1363, 0.8992], ["Ba", 0.3735, 0.8714, 0.4538], ["Ba", 0.3936, 0.388, 0.9028], ["Ba", 0.3134, 0.1663, 0.8314], ["O", 0.9224, 0.2745, 0.5018], ["Ba", 0.7234, 0.8067, 0.5293], ["O", 0.1118, 0.1372, 0.3909], ["O", 0.7456, 0.9405, 0.9611], ["Hf", 0.6831, 0.1941, 0.8416], ["Ba", 0.9071, 0.9614, 0.9134], ["O", 0.2088, 0.7341, 0.411], ["O", 0.4433, 0.9765, 0.8267], ["O", 0.9197, 0.9948, 0.747], ["Ba", 0.9636, 0.2714, 0.44], ["Ba", 0.5467, 0.7593, 0.6082], ["O", 0.0285, 0.5221, 0.416], ["O", 0.2917, 0.5063, 0.955], ["O", 0.9593, 0.971, 0.4132], ["O", 0.3429, 0.4203, 0.8228], ["Ba", 0.9952, 0.7606, 0.4337], ["O", 0.5381, 0.6472, 0.8268], ["O", 0.4147, 0.6148, 0.7672], ["Hf", 0.3673, 0.5909, 0.8264], ["Ba", 0.731, 0.975, 0.4412], ["Ba", 0.8325, 0.5423, 0.7323], ["Ba", 0.1588, 0.6224, 0.7396], ["Ba", 0.8736, 0.8867, 0.8022], ["O", 0.209, 0.1711, 0.6656], ["O", 0.7488, 0.3434, 0.5747], ["O", 0.7377, 0.2109, 0.4152], ["O", 0.696, 0.0275, 0.8141], ["O", 0.8016, 0.4914, 0.9604], ["O", 0.2585, 0.8511, 0.7196], ["Ba", 0.4213, 0.7081, 0.6996], ["Ba", 0.212, 0.9972, 0.6118], ["O", 0.5991, 0.0805, 0.7339], ["O", 0.3769, 0.8719, 0.3831], ["O", 0.4576, 0.5316, 0.6018], ["O", 0.6254, 0.6221, 0.9888], ["O", 0.0832, 0.4541, 0.6199], ["Ba", 0.0338, 0.466, 0.9325], ["Ba", 0.7458, 0.5003, 0.8374], ["O", 0.032, 0.4347, 0.7529], ["O", 0.6897, 0.5543, 0.5122], ["O", 0.8486, 0.4017, 0.6736], ["O", 0.7482, 0.1198, 0.8864], ["Ba", 0.8789, 0.9212, 0.6056], ["O", 0.5576, 0.2752, 0.658], ["Ba", 0.3779, 0.0498, 0.7026], ["O", 0.4784, 0.4684, 0.4137], ["Ba", 0.047, 0.057, 0.5148], ["O", 0.0986, 0.2269, 0.8175], ["O", 0.5434, 0.2076, 0.8073], ["O", 0.2968, 0.9887, 0.9573], ["Ba", 0.2863, 0.7264, 0.9292], ["O", 0.1094, 0.048, 0.8944], ["O", 0.8129, 0.0878, 0.6469], ["Ba", 0.7338, 0.214, 0.6959], ["Ba", 0.5191, 0.0246, 0.9334], ["Ba", 0.0501, 0.9072, 0.6985], ["O", 0.5251, 0.8866, 0.6652], ["Hf", 0.5404, 0.0417, 0.7831], ["Ba", 0.8706, 0.4662, 0.5357], ["Hf", 0.5945, 0.6647, 0.7728], ["O", 0.9509, 0.4572, 0.8734], ["O", 0.6318, 0.1266, 0.988], ["O", 0.3712, 0.0815, 0.7661], ["Ba", 0.739, 0.1572, 0.5297], ["Ba", 0.9597, 0.2111, 0.771], ["Ba", 0.4709, 0.3706, 0.7663], ["Hf", 0.2163, 0.132, 0.9235], ["Ba", 0.7197, 0.2909, 0.9319], ["O", 0.9445, 0.2557, 0.9545], ["Ba", 0.7014, 0.8862, 0.7141], ["Ba", 0.4364, 0.0283, 0.5389], ["O", 0.1354, 0.1287, 0.9793], ["Ba", 0.3526, 0.3116, 0.6306], ["O", 0.7594, 0.7094, 0.7902], ["O", 0.2398, 0.9271, 0.5049], ["O", 0.5151, 0.0341, 0.4138], ["O", 0.619, 0.6288, 0.3854], ["O", 0.5475, 0.8543, 0.7692]]}, "structure_after_r2scan": {"lattice_angstrom": [[11.361, 0.0, 0.0], [0.0, 11.361, 0.0], [0.0, 0.0, 38.219]], "sites_fractional": [["Ge", 0.0131, 0.0258, 0.372], ["Ge", 0.2301, 0.2367, 0.3742], ["Ge", 0.9804, 0.4858, 0.3734], ["Ge", 0.2609, 0.7723, 0.3688], ["Ge", 0.4797, 0.9859, 0.3701], ["Ge", 0.7639, 0.2653, 0.371], ["Ge", 0.5171, 0.517, 0.3705], ["Ge", 0.7308, 0.731, 0.3708], ["Ge", 0.1232, 0.377, 0.3362], ["Ge", 0.3687, 0.1279, 0.3355], ["Ge", 0.1207, 0.8833, 0.3344], ["Ge", 0.3714, 0.6248, 0.3347], ["Ge", 0.6233, 0.3747, 0.3346], ["Ge", 0.8746, 0.1287, 0.3338], ["Ge", 0.6254, 0.8775, 0.3351], ["Ge", 0.8746, 0.6253, 0.3353], ["Ge", 0.0016, 0.2522, 0.2972], ["Ge", 0.2496, 0.0019, 0.2968], ["Ge", 0.9994, 0.7511, 0.2979], ["Ge", 0.2484, 0.4988, 0.2977], ["Ge", 0.4976, 0.2492, 0.2978], ["Ge", 0.7504, 0.0004, 0.2975], ["Ge", 0.5, 0.7504, 0.2977], ["Ge", 0.751, 0.4991, 0.2974], ["Ge", 0.125, 0.125, 0.2601], ["Ge", 0.375, 0.375, 0.2601], ["Ge", 0.125, 0.625, 0.2601], ["Ge", 0.375, 0.875, 0.2601], ["Ge", 0.625, 0.125, 0.2601], ["Ge", 0.875, 0.375, 0.2601], ["Ge", 0.625, 0.625, 0.2601], ["Ge", 0.875, 0.875, 0.2601], ["Ge", 0.0, 0.0, 0.2229], ["Ge", 0.25, 0.25, 0.2229], ["Ge", 0.0, 0.5, 0.2229], ["Ge", 0.25, 0.75, 0.2229], ["Ge", 0.5, 0.0, 0.2229], ["Ge", 0.75, 0.25, 0.2229], ["Ge", 0.5, 0.5, 0.2229], ["Ge", 0.75, 0.75, 0.2229], ["Ge", 0.125, 0.375, 0.1858], ["Ge", 0.375, 0.125, 0.1858], ["Ge", 0.125, 0.875, 0.1858], ["Ge", 0.375, 0.625, 0.1858], ["Ge", 0.625, 0.375, 0.1858], ["Ge", 0.875, 0.125, 0.1858], ["Ge", 0.625, 0.875, 0.1858], ["Ge", 0.875, 0.625, 0.1858], ["Ge", 0.0, 0.25, 0.1486], ["Ge", 0.25, 0.0, 0.1486], ["Ge", 0.0, 0.75, 0.1486], ["Ge", 0.25, 0.5, 0.1486], ["Ge", 0.5, 0.25, 0.1486], ["Ge", 0.75, 0.0, 0.1486], ["Ge", 0.5, 0.75, 0.1486], ["Ge", 0.75, 0.5, 0.1486], ["Ge", 0.125, 0.125, 0.1115], ["Ge", 0.375, 0.375, 0.1115], ["Ge", 0.125, 0.625, 0.1115], ["Ge", 0.375, 0.875, 0.1115], ["Ge", 0.625, 0.125, 0.1115], ["Ge", 0.875, 0.375, 0.1115], ["Ge", 0.625, 0.625, 0.1115], ["Ge", 0.875, 0.875, 0.1115], ["Ge", 0.0019, 0.9964, 0.0741], ["Ge", 0.2478, 0.2537, 0.073], ["Ge", 0.0025, 0.4963, 0.0731], ["Ge", 0.2516, 0.7507, 0.0736], ["Ge", 0.4967, 0.0001, 0.0749], ["Ge", 0.7552, 0.2464, 0.0738], ["Ge", 0.5008, 0.4989, 0.0737], ["Ge", 0.7515, 0.7502, 0.075], ["Ge", 0.1226, 0.3715, 0.0322], ["Ge", 0.3755, 0.1276, 0.0373], ["Ge", 0.125, 0.8732, 0.0356], ["Ge", 0.3768, 0.6264, 0.0363], ["Ge", 0.6289, 0.3718, 0.0375], ["Ge", 0.8781, 0.116, 0.036], ["Ge", 0.6189, 0.8703, 0.0394], ["Ge", 0.8791, 0.6283, 0.0379], ["Ge", 0.012, 0.2194, 0.9956], ["Ge", 0.2381, 0.0166, 0.0006], ["Ge", 0.0166, 0.7331, 0.9981], ["Ge", 0.24, 0.5201, 0.9984], ["Ge", 0.5205, 0.2324, 0.0007], ["Ge", 0.7288, 0.0033, 0.003], ["Ge", 0.5201, 0.7327, 0.9989], ["Ge", 0.7403, 0.5154, 0.003], ["O", 0.1716, 0.2811, 0.9134], ["O", 0.868, 0.3784, 0.3838], ["O", 0.3418, 0.5953, 0.878], ["O", 0.8116, 0.2525, 0.8242], ["O", 0.7809, 0.7682, 0.4124], ["Ba", 0.5913, 0.0427, 0.6239], ["O", 0.6338, 0.6522, 0.722], ["O", 0.1299, 0.6299, 0.985], ["O", 0.551, 0.2207, 0.5018], ["Ba", 0.0997, 0.3411, 0.6854], ["Ba", 0.755, 0.7061, 0.9367], ["Ba", 0.5905, 0.6297, 0.4577], ["O", 0.2109, 0.6375, 0.8093], ["O", 0.7803, 0.6847, 0.5964], ["Ba", 0.606, 0.8222, 0.8489], ["O", 0.8011, 0.8019, 0.8817], ["Ba", 0.3125, 0.837, 0.785], ["Ba", 0.6653, 0.4192, 0.6305], ["Ba", 0.0919, 0.4373, 0.8187], ["Ba", 0.2628, 0.7277, 0.533], ["O", 0.6754, 0.9632, 0.5646], ["Ba", 0.9756, 0.2158, 0.8729], ["O", 0.9668, 0.7712, 0.9569], ["O", 0.4928, 0.2709, 0.9577], ["O", 0.5877, 0.8481, 0.4788], ["O", 0.9723, 0.6739, 0.7043], ["O", 0.6243, 0.3218, 0.8733], ["Ba", 0.2417, 0.5865, 0.6247], ["O", 0.4931, 0.7819, 0.9562], ["Ba", 0.9475, 0.2322, 0.6107], ["O", 0.65, 0.4705, 0.7745], ["O", 0.2579, 0.507, 0.6842], ["O", 0.3826, 0.8229, 0.5748], ["O", 0.0816, 0.7843, 0.6268], ["O", 0.899, 0.8835, 0.4903], ["Ba", 0.2635, 0.5205, 0.4317], ["O", 0.2786, 0.2877, 0.4145], ["Ba", 0.9399, 0.6033, 0.6396], ["O", 0.3655, 0.6376, 0.4788], ["O", 0.4008, 0.1175, 0.5915], ["Ba", 0.5106, 0.2463, 0.4373], ["O", 0.0287, 0.0511, 0.5767], ["Ba", 0.5358, 0.4143, 0.5404], ["O", 0.3656, 0.1272, 0.8997], ["Ba", 0.3771, 0.8636, 0.4526], ["Ba", 0.3897, 0.3743, 0.9018], ["Ba", 0.3078, 0.142, 0.8312], ["O", 0.9246, 0.2523, 0.4995], ["Ba", 0.737, 0.7868, 0.528], ["O", 0.1134, 0.138, 0.3879], ["O", 0.7467, 0.9335, 0.9631], ["Hf", 0.6751, 0.1759, 0.8445], ["Ba", 0.9038, 0.9556, 0.9145], ["O", 0.2095, 0.7344, 0.4104], ["O", 0.4417, 0.9529, 0.8285], ["O", 0.9169, 0.9688, 0.7466], ["Ba", 0.964, 0.2601, 0.4375], ["Ba", 0.5558, 0.7306, 0.6066], ["O", 0.0291, 0.5164, 0.4159], ["O", 0.2891, 0.5001, 0.9558], ["O", 0.9556, 0.9835, 0.4122], ["O", 0.337, 0.4009, 0.8238], ["Ba", 0.9914, 0.7748, 0.4376], ["O", 0.5363, 0.6231, 0.8278], ["O", 0.4148, 0.5969, 0.7683], ["Hf", 0.3634, 0.5709, 0.826], ["Ba", 0.7289, 0.9697, 0.4404], ["Ba", 0.8313, 0.5181, 0.7301], ["Ba", 0.16, 0.5984, 0.7384], ["Ba", 0.874, 0.8683, 0.8044], ["O", 0.2173, 0.1428, 0.6635], ["O", 0.7474, 0.329, 0.5718], ["O", 0.7346, 0.2091, 0.4128], ["O", 0.6951, 0.0109, 0.8161], ["O", 0.8008, 0.4865, 0.9618], ["O", 0.2597, 0.8249, 0.7191], ["Ba", 0.4269, 0.6844, 0.699], ["Ba", 0.2212, 0.9771, 0.6103], ["O", 0.6017, 0.063, 0.7361], ["O", 0.3774, 0.8708, 0.3815], ["O", 0.4637, 0.5097, 0.6028], ["O", 0.624, 0.6166, 0.9902], ["O", 0.0878, 0.4284, 0.6195], ["Ba", 0.0359, 0.4564, 0.9326], ["Ba", 0.7446, 0.482, 0.838], ["O", 0.0272, 0.4063, 0.7519], ["O", 0.6878, 0.5423, 0.511], ["O", 0.8501, 0.38, 0.6719], ["O", 0.7263, 0.1012, 0.8908], ["Ba", 0.8882, 0.901, 0.6047], ["O", 0.5656, 0.2445, 0.657], ["Ba", 0.3827, 0.0252, 0.7029], ["O", 0.4792, 0.4676, 0.4123], ["Ba", 0.0526, 0.0355, 0.5126], ["O", 0.09, 0.2061, 0.8186], ["O", 0.5371, 0.1871, 0.8101], ["O", 0.2974, 0.9824, 0.9593], ["Ba", 0.29, 0.7172, 0.9281], ["O", 0.1117, 0.0337, 0.8953], ["O", 0.8231, 0.0692, 0.6455], ["Ba", 0.7424, 0.1867, 0.6952], ["Ba", 0.5273, 0.0185, 0.931], ["Ba", 0.0521, 0.8809, 0.6975], ["O", 0.5313, 0.8613, 0.6647], ["Hf", 0.5398, 0.0216, 0.7846], ["Ba", 0.8674, 0.4531, 0.5336], ["Hf", 0.5949, 0.6438, 0.774], ["O", 0.9492, 0.4384, 0.8746], ["O", 0.6311, 0.1214, 0.9886], ["O", 0.3719, 0.0604, 0.7669], ["Ba", 0.7408, 0.1505, 0.5296], ["Ba", 0.9472, 0.1861, 0.7727], ["Ba", 0.474, 0.3473, 0.7679], ["Hf", 0.2168, 0.119, 0.9245], ["Ba", 0.7184, 0.2877, 0.9328], ["O", 0.9426, 0.251, 0.9564], ["Ba", 0.7039, 0.867, 0.7166], ["Ba", 0.4486, 0.0109, 0.5365], ["O", 0.1341, 0.1233, 0.9808], ["Ba", 0.3577, 0.2852, 0.6305], ["O", 0.7552, 0.694, 0.7938], ["O", 0.249, 0.9208, 0.5043], ["O", 0.5176, 0.0306, 0.4123], ["O", 0.6168, 0.631, 0.3839], ["O", 0.5488, 0.8352, 0.7709]]}, "definitions": "The barrier for holes is the channel's valence edge less the insulator's, and that for electrons is the insulator's conduction edge less the channel's. By our own rule, the glass's valence edge passes over one filled level for every 20 anions, which in oxides usually puts it 0.2 to 0.7 eV under the highest, and with nitrogen can put it further. Its conduction edge passes over up to as many empty levels that are spread over fewer than ten atoms.", "run_times": ["r²SCAN and HSE06 on the channel's crystal in our DFT code (8 atoms): 44 s on 16 vCPUs (Intel Xeon).", "melt, quench and vibrations of the glass with PET-MAD, 6 runs (90 atoms): 1,474 to 1,768 s each on 4 vCPUs (AMD EPYC).", "r²SCAN relaxation of the glass in our DFT code, 6 runs (90 atoms): 145 to 684 s each on 16 vCPUs (AMD EPYC).", "levels of the glass in our DFT code, once with HSE06 and twice with dielectric-dependent PBE0, 6 runs (90 atoms): 370 to 619 s each on 16 vCPUs (AMD EPYC, Intel Xeon).", "melt and quench of the insulator on the channel with PET-MAD, 10 runs (213 atoms): 721 to 1,170 s each on 16 vCPUs (AMD EPYC).", "r²SCAN relaxation of the stack in our DFT code, 10 runs (213 atoms): 396 to 1,204 s each on 16 vCPUs (AMD EPYC, Intel Xeon)."]}